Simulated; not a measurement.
{"formula": "ZnCrO(PO4)", "space_group": "C2/c", "property": "electronic permittivity and Born charges", "method": {"name": "HSE06 perturbation theory, with the ions held, on the structure from r²SCAN+U (U = 1 eV on Cr), in its magnetic order and averaged over that order's domains", "program": "dft", "known_error": "In our tests of HSE06 on 15 magnetic insulators, beside four in which it gave no value or didn't finish, the electronic permittivity was typically 6% from the measured one, and no crystal's mean error was much over 10%, except in two compounds of Eu, whose values were 20 and 51% too high."}, "notes": ["The indices and the reflectance, at normal incidence, hold well below the gap and above the vibrations, and the polarisability is by Clausius and Mossotti's relation. A single permittivity is a mean over directions, and the single index and the reflectance follow from the mean electronic permittivity. The principal indices are listed lowest first, and the birefringence is their spread.", "Tensors have x along a and y in the plane of a and b, and a Born tensor is that of the atom at its site's listed position, with a row for each direction of the field. An element's sites are numbered in the structure's order.", "The structure's stability wasn't tested in HSE06.", "The remaining notes are on the crystal's structure and ground state.", "In our tests on oxides, the gap in r²SCAN with a U missed measured ones by 0.5 eV on average, and was about as often too wide as too narrow.", "r²SCAN+U can choose the wrong magnetic order, or give one to a crystal that really has none."], "structure": {"cell": {"a": 7.211, "b": 7.954, "c": 7.12, "beta": 118.22}, "sites": [["Zn", "4e", 0, 0.3135, 0.25], ["Cr", "4a", 0, 0, 0], ["P", "4e", 0, 0.6479, 0.25], ["O", "4e", 0, 0.0842, 0.25], ["O", "8f", 0.0272, 0.2445, 0.5864], ["O", "8f", 0.1836, 0.4806, 0.8592]], "relaxed_in": "r²SCAN+U (U = 1 eV on Cr)", "starting_structure": "a calculated one from the Materials Project"}, "values": {"electronic_permittivity": 3.39, "refractive_index": 1.84, "principal_refractive_indices": [1.759, 1.86, 1.904], "birefringence": 0.145, "reflectance_below_the_gap": 0.088, "electronic_polarisability_Å3_per_formula_unit": 9.53, "electronic_permittivity_tensor": [[3.21, 0, -0.22], [0, 3.46, 0], [-0.22, 0, 3.51]], "born_charges_e": [{"site": "Zn", "mean": 2.18, "tensor": [[1.82, 0, -0.14], [0, 2.61, 0], [-0.15, 0, 2.12]]}, {"site": "Cr", "mean": 3.59, "tensor": [[3.52, 0.03, -0.42], [0.05, 3.17, 0.45], [-0.32, 0.46, 4.07]]}, {"site": "P", "mean": 3.88, "tensor": [[3.6, 0, -0.12], [0, 4.33, 0], [-0.37, 0, 3.71]]}, {"site": "O1", "mean": -2.11, "tensor": [[-1.61, 0, 1.07], [0, -1.69, 0], [1.07, 0, -3.05]]}, {"site": "O2", "mean": -1.89, "tensor": [[-1.42, 0.4, 0.58], [0.44, -2.24, -0.75], [0.6, -0.68, -2.01]]}, {"site": "O3", "mean": -1.88, "tensor": [[-2.25, -0.41, -0.77], [-0.41, -1.97, -0.28], [-0.71, -0.29, -1.41]]}]}, "ground_state": {"method": "r²SCAN+U", "program": "dft", "energy_above_hull_meV_per_atom": 54, "magnetic_order": "antiferromagnetic"}, "notes_on_the_results": {"notes": ["The remaining notes are on the crystal's structure and ground state.", "The crystal's relaxation began in space group Cc with 16 atoms in the primitive cell, and ended within 0.03 Å of the higher symmetry of space group C2/c."]}, "run_times": {"this_property": ["HSE06 single point (32 atoms, 16 k-points, spin-polarised): 82 s on 16 vCPUs (Intel Xeon).", "HSE06 DFPT permittivity and Born charges with their ground state (32 atoms, 16 k-points, further k-points of its own for the field's response, spin-polarised): 8.5 min on 32 vCPUs (Intel Xeon).", "Together these used 4.9 vCPU-hours."]}}